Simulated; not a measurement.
{"formula": "Fr2LiMn3F12", "space_group": "R-3", "property": "magnetic ground state among collinear orders", "method": {"name": "r²SCAN+U (U = 1.7 eV on Mn)", "program": "dft", "known_error": "On oxides and halides with a U in our tests, it told rightly whether a magnet has a net moment or is an antiferromagnet in 158 of 184, missed measured ordered moments by 0.3 μB on average, and gave an order to 10 of 11 that really have none."}, "notes": ["The moments are spins alone, and a site's is that within a sphere whose radius is about 0.4 of its atom's shortest bond.", "A label such as F2 counts that element's sites, in the structure's order.", "The values with spin–orbit coupling rest on a further run, with no atom moved and the spins started along c. All the others leave it out.", "Nearly all the compounds of Fr from which the hull is built are copies of like elements' compounds, so a missing competing phase is likelier than usual.", "In our tests on five chlorides and bromides, the gap in r²SCAN with a U was up to 1.5 eV too narrow. We have tested no fluoride, whose gap may be several eV too narrow."], "caution": "Some of these results are doubtful; see the notes after them.", "values": {"magnetic_order": "ferromagnetic", "kind_of_order_is_decided_in_this_method": false, "net_moment_μB_per_formula_unit": 12.0, "magnetisation_T": 0.5, "site_moments_μB": {"Mn": 3.27, "F2": 0.04}, "with_spin_orbit": {"sizes_of_spin_moments_μB": {"Mn": 3.27}, "net_spin_moment_μB_per_formula_unit": 12.0}, "without_it_on_the_same_k_points": {"sizes_of_spin_moments_μB": {"Mn": 3.27}, "net_spin_moment_μB_per_formula_unit": 12.0}, "list_of_orders": [{"order": "parallel spins", "energy_meV_per_magnetic_atom": 0}, {"order": "spins opposed in none of the Mn–Mn pairs at 3.75 Å, all at 6.17 Å and none at 6.50 Å", "energy_meV_per_magnetic_atom": 0.3}, {"order": "spins opposed in 1/3 of the Mn–Mn pairs at 3.75 Å, 1/6 at 6.17 Å and 2/3 at 6.50 Å", "energy_meV_per_magnetic_atom": 3.5}, {"order": "spins opposed in 1/3 of the Mn–Mn pairs at 3.75 Å, 1/3 at 6.17 Å and 2/3 at 6.50 Å", "energy_meV_per_magnetic_atom": 3.5}]}, "structure": {"cell": {"a": 7.505, "c": 17.342}, "sites": [["Fr", "6c", 0, 0, 0.37], ["Li", "3a", 0, 0, 0], ["Mn", "9d", 0.5, 0, 0.5], ["F", "18f", 0.0751, 0.5248, 0.6013], ["F", "18f", 0.0774, 0.557, 0.8586]], "relaxed_in": "r²SCAN+U (U = 1.7 eV on Mn)", "starting_structure": "a guess, made by putting other elements into another crystal's structure, with its cell estimated from like compounds, by learned potentials and a fit to DFT's volumes"}, "ground_state": {"method": "r²SCAN+U", "program": "dft", "energy_above_hull_meV_per_atom": 0}, "notes_on_the_results": {"notes": ["By their coarse meshes of k-points, the list's energies can be several meV off.", "The magnetic order is undecided, since the lowest states are too close to rank with confidence. One of them has opposed spins and no net moment, and the values are for another.", "This is the lowest state found from seven collinear starts. The list's distances and energies, per Mn, are from rougher runs with fewer k-points, on the structure relaxed from parallel spins. With the full k-points, and relaxed only where that promised a gain, the best other state lies 0.3 meV per Mn higher. The gap depends on the order: in r²SCAN+U and on the same k-points, another state, with opposed spins and no net moment, has a gap that is 0.12 eV wider. The list leaves out further states, from +6.4 up.", "The electrons with a U may settle in several states, and this is the lowest that a search found in this cell."]}}